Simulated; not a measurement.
{"formula": "CeThIr2P2", "space_group": "P-3m1", "property": "Bader charges", "method": {"name": "r²SCAN, with Bader's analysis of the density", "program": "our DFT code", "known_error": "In our tests on over 100 crystals, our DFT code's and VASP's mean charges of an element differed by 0.01 e in the median, and by about 0.3 e at most, in perchlorates, where our DFT code's match a calculation with all the electrons."}, "notes": ["A Bader charge is not an oxidation state: in a salt it's usually smaller, and in an alloy it also counts how the atoms share the space.", "Our own script averages the atoms' charges, and gives any maximum of the density on a bond between two like atoms of a non-metal or metalloid to those atoms.", "Electrons between the atoms, as in an electride, count as an atom's unless the density has a maximum there.", "The values leave out spin–orbit coupling.", "The remaining notes are on the crystal's structure and ground state.", "r²SCAN leaves the 4f electron of trivalent Ce at the Fermi level, which can make an insulator a metal. A partly filled 4f shell has several states in r²SCAN, and a calculation can end in one that is up to 0.1 eV per atom above the lowest."], "caution": "The crystal's structure or ground state is in some doubt; see the notes after the results.", "values": {"mean_charges_e": {"Ce": 1.64, "Th": 1.95, "Ir": -1.07, "P": -0.73}, "mean_basin_volumes_Å3": {"Ce": 18.7, "Th": 20.2, "Ir": 21.8, "P": 17.8}}, "structure": {"cell": {"a": 4.121, "c": 8.026}, "sites": [["Ce", "1a", 0, 0, 0], ["Th", "1b", 0, 0, 0.5], ["Ir", "2d", "1/3", "2/3", 0.2627], ["P", "2d", "1/3", "2/3", 0.769]], "relaxed_in": "r²SCAN", "starting_structure": "a calculated one from the Alexandria database"}, "ground_state": {"method": "r²SCAN", "program": "our DFT code", "energy_above_hull_meV_per_atom": 0, "magnetic_order": "antiferromagnetic"}, "notes_on_the_results": {"notes": ["The remaining notes are on the crystal's structure and ground state.", "DFT often gives a metal weak moments that the real one lacks, so this one's may not be real."]}, "run_times": {"this_property": ["Our DFT code, r²SCAN single point with Bader charges (12 atoms, 432 k-points, spin-polarised): 2.8 min on 16 vCPUs (Intel Xeon)."]}}